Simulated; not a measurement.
{"formula": "Cs2Ce2US6", "space_group": "C2/m", "property": "relaxed structure and formation energy", "method": {"name": "r²SCAN+rVV10", "program": "dft", "known_error": "On compounds of Pa to Cm in our tests, with or without rVV10, it missed over 50 measured formation enthalpies by 0.07 to 0.08 eV per atom and 147 volumes by 2.2% on average. Its competing phases and elements may have used any of our builds. Put on one zero, their energies agreed within 0.13 meV per atom in nine of ten, but about one magnetic run in fifty ended in another state."}, "notes": ["A learned potential took the relaxation's first steps, and DFT finished it. No distortion of lower symmetry was looked for, except any that an order of spins or orbitals brings, so the crystal may be unstable against one.", "The values with spin–orbit coupling rest on a further run, with no atom moved and the spins started along c. All the others leave it out. With Pa to Cm we haven't tested the coupling's effect on the formation energy against measurement, and it can differ much between functionals and between programs.", "The hull is built from a list of measured and predicted phases of these elements, in the same method. Most of those were relaxed by a learned potential and then loosely by DFT, which in a few left the potential's cell as it was.", "In our tests the cohesive energies of Th to Cm missed by up to 1 eV per atom.", "A label such as S1 counts that element's sites, in the structure's order.", "The formation energy is relative to bcc Cs, fcc Ce, α-U and orthorhombic S₈.", "Our list of phases has no other structure of this formula, so none was compared.", "r²SCAN leaves the 4f electron of trivalent Ce at the Fermi level, which can make an insulator a metal. A partly filled 4f shell has several states in r²SCAN, and a calculation can end in one that is up to 0.1 eV per atom above the lowest.", "A partly filled 5f shell has several states in r²SCAN, and a calculation can end in one that is up to 0.1 eV per atom above the lowest, with another gap and another ranking of the magnetic orders.", "The moments on uranium are the spins alone, without the orbital moment, which opposes the spin and is usually as large or larger. The real moments on uranium, and their order, may be quite different, or they may vanish.", "Uranium has no stable isotope, so this crystal is radioactive.", "r²SCAN+rVV10 can choose the wrong magnetic order, or give one to a crystal that really has none.", "The moment on Ce is the spin alone, without the orbital moment, which opposes the spin and is usually larger."], "caution": "Some of these results are doubtful; see the notes after them.", "values": {"formation_energy_eV_per_atom": -2.032, "energy_above_hull_meV_per_atom": 24, "cohesive_energy_eV_per_atom": 5.19, "band_gap_eV": 0.27, "gap_is_direct": true, "least_direct_gap_eV": 0.27, "density_g_per_cm3": 4.41, "volume_Å3_per_atom": 33.41, "magnetic_order": "ferromagnetic", "kind_of_order_is_decided_in_this_method": false, "net_moment_μB_per_formula_unit": 4.0, "formation_energy_with_spin_orbit_eV_per_atom": -2.032, "band_gap_with_spin_orbit_eV": 0.26, "dimensions_of_bonding": 3, "is_polar": false, "nearest_neighbours_Å": {"U–S": 2.72, "Ce–S": 2.85, "Cs–S": 3.52}, "neighbours": {"Cs": "6 S (2 at 3.52, 2 at 3.53 and 2 at 3.57 Å)", "Ce": "6 S (2 at 2.85 and 4 at 2.87 Å) [CeS₆ octahedron, angles 81 to 97°]", "U": "6 S (2 at 2.72 and 4 at 2.74 Å) [US₆ octahedron, angles 85 to 95°]", "S1": "1 U at 2.72 Å, 2 Ce at 2.87 Å and 2 Cs at 3.52 Å", "S2": "1 U at 2.74 Å, 2 Ce at 2.85 and 2.87 Å and 2 Cs at 3.53 and 3.57 Å"}, "lowest_mixture_of_other_formulas": [{"formula": "CsCeS2", "space_group": "P6_3/mmc", "share_of_atoms": 0.485, "formation_energy_eV_per_atom": -2.132, "structure_is_by_analogy": true}, {"formula": "Cs2U2S5", "space_group": "Cmce", "share_of_atoms": 0.273, "formation_energy_eV_per_atom": -1.762, "structure_is_from": "Alexandria"}, {"formula": "Ce2US5", "space_group": "Pnma", "share_of_atoms": 0.242, "formation_energy_eV_per_atom": -2.235, "structure_is_from": "the Materials Project"}], "energy_above_that_mixture_meV_per_atom": 24}, "structure": {"cell": {"a": 7.242, "b": 12.507, "c": 8.483, "beta": 106.92}, "sites": [["Cs", "4g", 0, 0.17, 0], ["Ce", "4h", 0, 0.3337, 0.5], ["U", "2c", 0, 0, 0.5], ["S", "4i", 0.255, 0, 0.3201], ["S", "8j", 0.2203, 0.161, 0.6801]], "relaxed_in": "r²SCAN+rVV10", "before_relaxation": {"source": "a calculated one from the Alexandria database", "space_group": "C2/m", "cell": {"a": 7.206, "b": 12.42, "c": 8.577, "beta": 106.45}, "sites": [["Cs", "4g", 0, 0.1689, 0], ["Ce", "4h", 0, 0.3342, 0.5], ["U", "2c", 0, 0, 0.5], ["S", "4i", 0.2601, 0, 0.3227], ["S", "8j", 0.2202, 0.1624, 0.6768]]}}, "notes_on_the_results": {"notes": ["Through its 6 S, Ce shares edges with 3 Ce and 3 U. Through its 6 S, U shares edges with 6 Ce. That count leaves out Cs.", "The relaxed crystal is itself among the listed phases, one from Alexandria.", "The magnetic order is undecided, since an order that lay near or below parallel spins in rougher runs has no final run on this structure.", "A distortion to a lower symmetry strains the crystal by up to 0.2%, which is averaged out in the structure that is given.", "The band gap is direct, at the zone-boundary point k = (0, 0, 0.5). Both edges of the gap belong to the majority spin. The valence bands are as high at Γ, to within 0.01 eV. The conduction bands are as low at a point near k = (0.29, 0.29, −0.46), to within 0.01 eV. r²SCAN puts the filled 5f levels of uranium too high and the empty ones too low, so the real gap may be much wider than r²SCAN's. Here k is in the reciprocal axes of the conventional cell.", "Spin–orbit coupling changes the gap by at most a third, and on average narrows the direct gaps by under a third of the least one, so the bands are taken not to be inverted by it."]}, "run_times": {"relaxation_and_ground_state": ["The learned potential PET-OMat, first guess at the structure, which DFT may not use (11 atoms): 9 s on 4 vCPUs (AMD EPYC).", "r²SCAN+rVV10 single point (11 atoms, 24 k-points, spin-polarised): 3.5 min on 4 vCPUs (Intel Xeon).", "r²SCAN+rVV10 single point, 13 runs (spin-polarised): from 81 s (11 atoms, 48 k-points, light settings) to 5.7 min (11 atoms, 144 k-points) on 16 vCPUs, summing to 45 min.", "r²SCAN+rVV10 relaxation, 2 runs (11 atoms, spin-polarised): 5.0 min (144 k-points, 2 steps) and 6.0 min (108 k-points, 7 steps) on 16 vCPUs.", "r²SCAN+rVV10 relaxation, 2 runs (22 atoms, spin-polarised): 18 min (32 k-points, 5 steps) and 53 min (72 k-points, 4 steps) on 32 vCPUs (Intel Xeon).", "r²SCAN+rVV10 single point (11 atoms, 48 k-points, light settings): 37 s on 4 vCPUs (Intel Xeon).", "r²SCAN+rVV10 single point, 6 runs (spin-polarised): from 31 s (11 atoms, 100 k-points) to 97 s (22 atoms, 72 k-points) on 16 vCPUs (Intel Xeon), summing to 6.0 min.", "r²SCAN+rVV10 relaxation, with its SCF unconverged, 2 runs (22 atoms, spin-polarised): 7.4 min (32 k-points) and 10 min (72 k-points) on 16 vCPUs (Intel Xeon).", "r²SCAN+rVV10 single point with band energies, 3 runs (11 atoms, spin-polarised): from 34 s (100 k-points, bands at 198 k-points) to 61 s (100 k-points, bands at 44 k-points) on 16 vCPUs, summing to 2.2 min.", "r²SCAN+rVV10+SOC single point with band energies, 2 runs (11 atoms, 48 k-points): 67 s (bands at 16 k-points) and 74 s (with a search for the band edges over many further k-points) on 16 vCPUs.", "Together these used 61 vCPU-hours."]}}